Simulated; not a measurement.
{"formula": "LiInF4", "space_group": "Pbcn", "property": "refractive index and optical absorption", "method": {"name": "r²SCAN by independent particles, moved to HSE06's gap, without excitons, local fields, phonons or spin–orbit coupling", "program": "dft", "known_error": "In our tests on 54 crystals with direct gaps over 1.2 eV, it missed the refractive index measured below the gap by 3% on average, while Abbe numbers were about a quarter too high, and absorption near the edge was often only half the measured."}, "notes": ["The onsets rest on HSE06's gap, which is too narrow in such halides, and leave out excitons, which lower a real edge and so take back part of that error. In our tests on five, that gap lay from 1.5 eV under the measured edge of absorption to 0.3 above it.", "The remaining notes are on the crystal's structure and ground state.", "The gap of a halide in r²SCAN is typically 25 to 35% too narrow, by our tests."], "values": {"refractive_index_at_long_wavelengths": 1.48, "electronic_permittivity": 2.2, "refractive_index_at_589_nm": 1.49, "refractive_index_at_589_nm_by_polarisation": {"along a": 1.49, "along b": 1.5, "along c": 1.49}, "birefringence_at_long_wavelengths": 0.011, "birefringence_at_589_nm": 0.011, "abbe_number": 81, "onset_of_direct_absorption_at_1_per_μm_eV": 6.77, "onset_above_band_gap_eV": 0.14, "onset_of_direct_absorption_at_10_per_μm_eV": 7.72, "direct_absorption_at_589_nm_per_μm": 0, "efficiency_of_an_ideal_solar_cell_0.5_μm_thick_by_direct_absorption_percent": 0.0}, "structure": {"cell": {"a": 4.759, "b": 11.683, "c": 4.977}, "sites": [["Li", "4c", 0, 0.0551, 0.25], ["In", "4c", 0, 0.3322, 0.25], ["F", "8d", 0.2273, 0.1916, 0.0833], ["F", "8d", 0.2362, 0.0561, 0.5676]], "relaxed_in": "r²SCAN", "starting_structure": "a measured one from the Crystallography Open Database"}, "ground_state": {"method": "r²SCAN", "program": "dft", "energy_above_hull_meV_per_atom": 0, "magnetic_order": "none"}, "notes_on_the_results": {"notes": ["Every transition is moved up by 1.46 eV, which makes the least direct gap 6.63 eV, as in HSE06. That is also its band gap.", "The transition across r²SCAN's least direct gap, at Γ, is weak: its Kane energy 2|p|²/m is 0.23 eV, as a mean over polarisations (0.00 along a, 0.00 along b and 0.68 along c). The first transition at that point whose mean Kane energy is 1 eV or more lies 0.26 eV higher.", "Some polarisation reaches 1 per μm at 6.70 eV, and at 6.88 eV all of them do, a spread of 0.18 eV. By axis, it is first reached at 6.70 eV along a, 6.88 eV along b and 6.79 eV along c.", "Up to 14 eV, the mean ε₂, smoothed, has peaks of 1.4 at 9.8 eV and 1.9 at 13.5 eV."]}, "run_times": {"this_property": ["HSE06 single point with band energies (24 atoms, 18 k-points, bands at 6 k-points): 23 s on 16 vCPUs (AMD EPYC).", "r²SCAN single point with independent-particle optics, 2 runs (24 atoms, 60 k-points): 18 s (1 k-point for the optics, 42 empty bands) and 7.3 min (64 empty bands) on 4 vCPUs (AMD EPYC).", "Together these used 37 vCPU-minutes."]}}